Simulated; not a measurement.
{"formula": "Ca4TiTa3N8", "space_group": "R-3m", "property": "orbital make-up of the electronic states", "method": {"name": "r²SCAN, with Löwdin's projections of the states", "program": "our DFT code", "known_error": "In our tests on 61 crystals, our DFT code and VASP agreed within 0.05 eV on a centre and 1 point on a share nine times in ten, but another choice of orbitals often changes a share by 10 to 60% of itself, and typically moves a centre by 0.1 eV, or by 0.3 for an early metal's d and 0.7 for a metal's p."}, "notes": ["Our DFT code projects the states on free atoms' orbitals, made orthogonal by Löwdin's method, and our own script averages over energy, so counts and shares are approximate.", "A shell's centre is the mean energy of the middle 80% of its filled states, over all its element's atoms, and its marks are the means around their 10% and 90% points. Its count includes its share of the bonds, so a formally empty shell has one too.", "What a shell has below the lowest energy that is counted, as in the 2s bands of N, O and F, is left out, so its count can be short.", "Energies are from the Fermi level, and states are counted down to −12 eV. A shell may have gaps between its marks, so its centre is a mean and needn't be a level. Weight in a distant band can pull a mark far out, and the centre too.", "Densities of states are of both spins, and are converged to about 5%, except beside narrow peaks and in dips. Those at the Fermi level are averaged over about 0.1 eV, so beside a steep edge they take in its tail.", "The rest of the states lies in shells that aren't named, such as most elements' outer s, or in no orbital, as between the atoms. Most metals' empty p shells aren't projected on, so their neighbours' counts and shares take in part of that weight.", "The empty d shell of Ca is projected on for the shares, and not for the counts.", "The d shell of Ca is wide enough to take in part of the neighbours' states, so its weight at the Fermi level can be too high.", "These states are calculated without spin–orbit coupling, which would split Ta 5d."], "structure": {"cell": {"a": 6.311, "c": 16.569}, "sites": [["Ca", "3a", 0, 0, 0], ["Ca", "9e", 0.5, 0, 0], ["Ti", "3b", 0, 0, 0.5], ["Ta", "9d", 0.5, 0, 0.5], ["N", "6c", 0, 0, 0.2376], ["N", "18h", 0.1657, 0.8343, 0.0969]], "relaxed_in": "r²SCAN", "starting_structure": "a calculated one from the Alexandria database"}, "values": {"filled_shells": {"Ti 3d": {"electrons_per_atom": 2.3, "centre_eV": -3.92, "lower_mark_eV": -6.1, "upper_mark_eV": -0.3}, "Ta 5d": {"electrons_per_atom": 2.9, "centre_eV": -4.94, "lower_mark_eV": -6.7, "upper_mark_eV": -0.9}, "N 2p": {"electrons_per_atom": 4.4, "centre_eV": -4.57, "lower_mark_eV": -6.4, "upper_mark_eV": -2.9}}, "states_at_the_fermi_level_per_eV_per_atom": 0.29, "mean_states_per_eV_per_atom_in_ranges_from_the_fermi_level": {"−1.5 to 0 eV": 0.12, "−0.3 to 0 eV": 0.25, "0 to 0.3 eV": 0.35, "0 to 1.5 eV": 0.36}, "shares_at_the_fermi_level_percent": {"Ta 5d": 41, "Ti 3d": 22, "N 2p": 19, "Ca 3d": 14, "the rest": 4}, "states_at_the_fermi_level_per_eV_per_atom_of_its_element": {"Ca 3d": 0.17, "Ti 3d": 1.02, "Ta 5d": 0.65, "N 2p": 0.11}}, "ground_state": {"method": "r²SCAN", "program": "our DFT code", "energy_above_hull_meV_per_atom": 21, "magnetic_order": "none"}, "notes_on_the_results": {"notes": ["Within 1.5 eV of the Fermi level the density of states, per eV and atom and averaged over about 0.1 eV, is highest (0.51) at +0.45 eV. Within 1.5 eV of the Fermi level it is lowest (0.010) at the lower end of that range."]}, "run_times": {"this_property": ["Our DFT code, r²SCAN single point with density of states, 2 runs (16 atoms, 7×7×7 k-mesh, 13×13×13 k-mesh for the density of states): 26 s each on 16 vCPUs (AMD EPYC).", "Of these, the runs added for the analysis of the shells (methods run: r²SCAN) used 6.9 vCPU-minutes.", "Of these, the runs added for the analysis of the Fermi level (methods run: r²SCAN) used 6.9 vCPU-minutes.", "A calculation may also rest on runs that weren't added for it."]}}